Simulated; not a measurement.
{"formula": "TmCr4Al8", "space_group": "I4/mmm", "property": "surface energy and work function", "of": {"face": "(1 1 0)", "terminations": ["2 Cr, with 2 Al at 0.97 Å beneath it as cut", "2 Al, with 2 Al at 0.78 Å and TmCr2 at 2.21 Å beneath it as cut"]}, "method": {"name": "r²SCAN on a slab", "program": "our DFT code", "known_error": "In our r²SCAN tests on four faces of Fe and Ni, work functions were 0.25 to 1.0 eV too low, and Fe's mean surface energy matched measurement; other magnets' are untested."}, "notes": ["The slab was started in the crystal's magnetic order, and no other was tried at the face.", "The surface stress is rough: in our test on one face of a metal, it went from 0.8 to 1.9 N/m with the mesh and the thickness.", "The moments are sizes, for each element's outermost atoms, however deep those lie. Each is within a sphere whose radius is about 0.4 of its atom's shortest bond, so a change in that bond at the face changes the value by that alone.", "The cut breaks 30.4 Al–Al (2.73 to 3.23 Å), 24.3 Cr–Al (2.60 to 2.74 Å) and 6.1 Tm–Cr (3.43 Å) bonds per nm², for the two new faces together.", "The slab's two sides differ, so its energy and stress are their means, and any pair of numbers is in the order of the terminations.", "The slab is bare and stoichiometric. A learned potential (PET-OMat) chose its cut and starting positions, from which r²SCAN relaxed it, with its middle held. A reconstruction may have been missed, and no other thickness was tried.", "The remaining notes are on the crystal's structure and ground state.", "Tm is calculated as trivalent, with its 4f electrons held in the core, so their moment and levels are left out. Its PAW file is pslibrary's, regenerated with an added f projector that was set by agreement with VASP.", "r²SCAN puts the magnetic metals Cr, Fe and Co too low in energy beside many of their compounds, so one that has been made can seem unstable, most of all where that element is among its competing phases.", "r²SCAN can give a metal moments that are too large, or that the real one lacks, and can choose the wrong order."], "structure": {"cell": {"a": 8.976, "c": 5.179}, "sites": [["Tm", "2a", 0, 0, 0], ["Cr", "8f", 0.25, 0.25, 0.25], ["Al", "8i", 0.3479, 0, 0], ["Al", "8j", 0.2754, 0.5, 0]], "relaxed_in": "r²SCAN", "starting_structure": "a calculated one from the Materials Project", "slab": {"atoms": 52, "thickness_A": 12.7, "surface_cell": {"a": 5.18, "b": 12.69, "gamma": 90.0}}}, "values": {"mean_surface_energy_J_per_m2": 1.77, "work_function_eV": [4.09, 4.58], "mean_tensile_surface_stress_averaged_over_directions_N_per_m": 1.3, "outer_atoms_move_out_from_slab_middle_A": [{"Cr": -0.09}, {"Al": -0.01}], "moment_within_spheres_of_topmost_atoms_μB": [{"Cr": 3.38}, {"Cr": 2.79}], "their_moment_within_spheres_in_the_crystal_μB": [{"Cr": 2.86}, {"Cr": 2.86}]}, "ground_state": {"method": "r²SCAN", "program": "our DFT code", "energy_above_hull_meV_per_atom": 2, "magnetic_order_without_4f_moments": "antiferromagnetic"}, "notes_on_the_results": {"notes": ["Another cut of this face gives 1.78 J/m²."]}, "run_times": {"this_property": ["The learned potential PET-OMat, first guess at the structure, which DFT may not use (26 atoms): 11 s on 4 vCPUs (Intel Xeon).", "The learned potential PET-OMat, screening and relaxations of candidate slabs, 4 runs: from 40 s (at most 96 atoms, 1 face) to 2.5 min (at most 200 atoms, 6 faces) on 16 vCPUs (AMD EPYC), summing to 6.6 min.", "Our DFT code, r²SCAN relaxation in a fixed cell, 5 runs (spin-polarised, cell with vacuum): from 83 s (52 atoms, 21 k-points, 7 steps) to 6.4 min (78 atoms, 20 k-points, 6 steps) on 16 vCPUs (AMD EPYC), summing to 16 min.", "Our DFT code, r²SCAN single point, 8 runs (spin-polarised): from 1.7 min (52 atoms, 55 k-points, cell with vacuum) to 8.2 min (78 atoms, 42 k-points, cell with vacuum) on 16 vCPUs, summing to 30 min.", "Together these used 14 vCPU-hours.", "These runs were for 5 cuts of its faces together."]}}